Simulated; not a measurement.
{"material": "amorphous SiO₂/largely crystalline HfO₂ with an oxide layer of 50% Mo and 50% Zr", "family": "dipole layers between amorphous silica and largely crystalline hafnia", "design": {"dopant": "Zr", "codopant": "Mo", "share": 50}, "added_cations_1e14_per_cm2": {"Mo": 3.63, "Zr": 3.63}, "method": "Learned potentials made this structure. NEP89 quenched the two films, and PET-MAD relaxed them, and then, with every mass set to 25 u, melted the middle of the stack at 5000 K, held it at 3200 K for 4.5 ps, cooled it to 1400 K in 9 ps and then to 100 K, and relaxed it. r²SCAN at 500 eV (PAW, Γ point, dipole correction) then relaxed it for up to 12 steps, towards 0.12 eV/Å. Atoms tagged 0 stayed where the potentials put them, and those tagged 2 moved as one body. The undoped stacks' and crystalline oxides' values were calculated beforehand in the DFT code, with the same PAW files. A threshold shift is the vacuum step of a blank, which is the same stack with a layer of HfO₂, less this stack's.", "check_against_measurements": "This method missed its check: for six elements, differences between mean shifts were 0.32 V off, where 0.25 was allowed and predicting no change gives 0.44. That supports a large change's direction, and not its size. The other quantities are unchecked. No measured shift was compared for Mo. No measured shift was compared for Zr.", "limits": "There is no silicon channel, gate metal or fixed charge, and the layer was put at the interface by hand. The potentials have no explicit long-range electrostatics. PET-MAD's energies favour large dipoles more than r²SCAN's do, so it probably exaggerates differences between layers. The slab's free faces can set its gap. The melt's height is fixed by an assumed volume for each oxide, which the added thickness mostly repeats.", "note": "This is one small glass. Its step scatters from glass to glass by 0.6 to 1.2 V, depending on the layer, so only the mean of many is a prediction. A state's shares are as the DFT code divides it among the atoms, and another division would give other shares.", "zero_of_the_shifts": "The blank only adds HfO₂ to HfO₂, which should shift nothing, yet its vacuum step lies 0.26 ± 0.05 V from that of the stack with no layer, for an unknown cause. So the zero of these shifts is unsure by about that much, and those from the blank were mostly more negative than the measured ones. This layer's mean shift is negative from the blank and positive from the stack with no layer, so the calculation doesn't show which way it moves a threshold.", "threshold_shift_of_all_cells_V": {"mean": -0.153, "standard_error": 0.071, "cells": 123, "mean_from_the_stack_with_no_layer": 0.115}, "r2SCAN": {"vacuum_step_hafnia_less_silica_eV": -2.204, "slab_gap_eV": 2.703, "highest_filled_state_shares": {"Si": 0.0, "O": 0.95, "Hf": 0.04, "Zr": 0.0, "Mo": 0.0}, "lowest_empty_state_shares": {"Si": 0.01, "O": 0.36, "Hf": 0.0, "Zr": 0.02, "Mo": 0.6}, "threshold_shift_V": 0.831, "largest_force_left_eV_per_angstrom": 0.693, "dopants": {"Mo": {"effective_coordination_number": 4.11, "oxygen_bond_angstrom": 1.797, "share_of_its_oxygens_on_Si": 0.12, "share_of_its_oxygens_on_Hf": 0.41}, "Zr": {"effective_coordination_number": 4.8, "oxygen_bond_angstrom": 2.06, "share_of_its_oxygens_on_Si": 0.2, "share_of_its_oxygens_on_Hf": 0.6}}, "Si_O_Si_bridges": 45, "oxygens_on_one_Si": 6, "O_O_bonds": 0}, "structure_from_the_learned_potentials": {"cell_angstrom": [10.5, 10.5, 30.0], "elements": "Si Si Si O Si O Si O O O O Si Si Si Si O O Si O Si Si O O Si O Si O O Si O O Si O Si O Si Si O Si Si Si O O O O O O O O Si O O O O Si O O O O O O O O O O O O O O O O O O Hf Hf O O O O O O O O O Hf O O O O O O O O Hf O O O Hf O Hf O O Hf O Hf Hf Hf O O O Hf O O Hf Hf O O Hf O O Hf Hf O O O Hf Hf O O Hf Hf O Hf O O O O Hf Hf O O Hf O O O O O Zr O O Mo O Mo O O Mo O O O O Mo O Zr O Zr O O O O O O Zr", "tags": "1011110001110111010111011010011010000100011100000101010010010000010101112111121121112221222121112212112211222222221122221121211112112121121212211111111111111111111111111111", "positions_angstrom": [[1.257, 8.238, 12.046], [4.583, 10.281, 6.261], [4.484, 6.442, 10.525], [8.847, 10.158, 12.45], [9.413, 9.046, 13.478], [8.25, 3.919, 10.225], [7.96, 3.932, 8.647], [3.571, 0.845, 5.504], [2.392, 4.998, 7.766], [9.122, 4.754, 18.418], [5.716, 7.099, 9.706], [8.488, 6.38, 12.004], [2.43, 1.911, 6.02], [5.444, 1.516, 12.543], [4.389, 3.367, 10.384], [3.123, 0.587, 9.975], [4.439, 0.126, 7.864], [1.62, 2.909, 11.694], [9.932, 1.533, 7.52], [9.255, 3.63, 11.455], [8.269, 0.873, 11.576], [4.509, 6.906, 12.059], [4.771, 2.489, 9.042], [2.864, 0.255, 11.537], [4.81, 4.886, 10.248], [3.667, 1.329, 8.666], [3.019, 6.686, 9.902], [2.744, 3.464, 5.592], [8.448, 7.494, 6.818], [8.911, 7.56, 13.006], [4.181, 0.518, 12.435], [3.612, 7.319, 6.548], [0.328, 8.204, 10.672], [7.721, 10.218, 6.08], [0.664, 5.128, 5.9], [2.115, 6.365, 8.597], [6.062, 6.389, 8.287], [8.724, 2.306, 12.217], [2.249, 4.91, 6.141], [8.604, 1.15, 8.373], [9.87, 1.815, 5.916], [2.791, 3.305, 10.638], [1.703, 1.307, 11.981], [8.759, 6.722, 10.433], [9.361, 3.34, 5.578], [0.924, 1.578, 5.451], [7.606, 2.42, 8.188], [9.434, 7.773, 8.096], [8.337, 8.736, 5.778], [10.012, 7.293, 9.565], [4.711, 6.505, 7.427], [5.174, 2.856, 11.68], [7.852, 10.403, 7.692], [6.672, 0.767, 11.798], [9.651, 4.77, 6.322], [9.295, 4.494, 7.895], [0.612, 6.196, 9.139], [6.132, 10.405, 5.735], [3.072, 6.178, 5.492], [9.25, 4.979, 12.375], [4.128, 8.732, 5.962], [7.008, 7.414, 7.512], [8.808, 6.131, 5.988], [6.715, 4.896, 8.276], [2.352, 7.602, 7.558], [1.085, 6.192, 18.241], [8.712, 0.802, 5.336], [2.515, 9.19, 11.687], [2.51, 1.845, 7.648], [8.747, 0.832, 9.988], [6.908, 6.15, 12.238], [0.245, 3.311, 10.941], [8.606, 1.659, 24.59], [3.742, 6.889, 20.474], [9.024, 10.291, 20.393], [6.652, 5.322, 17.268], [2.039, 5.511, 20.709], [8.576, 3.41, 22.636], [9.3, 2.392, 18.701], [8.812, 10.079, 18.332], [0.922, 8.645, 24.664], [0.742, 8.744, 17.088], [3.982, 3.666, 18.842], [2.374, 6.297, 15.992], [4.73, 5.147, 23.12], [8.61, 8.652, 24.6], [8.573, 10.399, 22.644], [9.04, 7.263, 19.028], [5.85, 3.401, 22.824], [3.36, 1.652, 24.602], [8.579, 6.91, 22.634], [4.771, 1.59, 21.068], [0.606, 6.904, 22.834], [2.922, 3.598, 20.546], [0.614, 10.315, 19.752], [6.041, 10.481, 18.066], [3.362, 8.643, 24.59], [7.32, 6.901, 24.216], [3.717, 6.216, 18.484], [9.986, 5.156, 23.121], [3.816, 3.846, 16.218], [9.73, 5.215, 20.957], [7.315, 3.405, 24.216], [3.327, 6.881, 22.642], [0.452, 6.695, 20.025], [2.484, 10.142, 20.625], [9.986, 8.65, 23.133], [3.321, 10.404, 22.645], [3.322, 3.392, 22.636], [3.36, 5.138, 24.596], [9.987, 1.653, 23.128], [0.919, 1.654, 24.658], [0.917, 5.153, 24.654], [7.318, 10.403, 24.224], [5.557, 4.928, 18.984], [1.459, 3.58, 18.986], [0.598, 3.403, 22.838], [2.071, 10.399, 24.233], [6.171, 8.648, 24.648], [0.6, 10.4, 22.85], [7.7, 1.349, 17.877], [5.564, 0.044, 20.176], [6.165, 5.152, 24.645], [2.089, 1.708, 20.629], [8.607, 5.16, 24.587], [8.765, 3.488, 20.409], [2.445, 4.597, 17.459], [8.937, 1.39, 16.257], [2.09, 8.07, 19.907], [2.07, 6.895, 24.227], [2.308, 7.662, 17.435], [5.946, 6.767, 19.828], [4.73, 1.652, 23.126], [9.828, 8.456, 21.06], [6.168, 1.658, 24.649], [4.034, 5.177, 13.863], [5.928, 10.207, 15.323], [4.738, 8.647, 23.123], [0.683, 1.718, 19.085], [5.845, 10.402, 22.839], [9.805, 1.701, 21.008], [2.07, 3.399, 24.225], [5.852, 6.897, 22.825], [4.453, 8.787, 21.042], [0.336, 1.777, 14.374], [7.078, 8.194, 16.937], [8.923, 3.862, 15.787], [9.286, 8.626, 16.926], [3.726, 10.429, 19.242], [6.466, 2.673, 17.088], [5.701, 9.264, 16.693], [1.036, 3.987, 16.001], [10.453, 2.367, 15.879], [4.012, 8.654, 16.886], [7.376, 1.174, 19.958], [5.55, 6.231, 13.534], [6.483, 4.995, 14.563], [5.563, 7.579, 14.557], [7.006, 4.135, 20.045], [0.508, 9.039, 13.243], [8.445, 5.161, 16.891], [1.628, 6.794, 12.751], [7.794, 7.271, 20.537], [4.523, 5.02, 20.983], [5.56, 3.417, 15.473], [9.241, 6.608, 16.273], [9.081, 9.23, 15.045], [1.012, 1.494, 17.101], [1.725, 3.776, 13.056], [7.233, 9.146, 20.573], [5.628, 2.057, 14.054], [2.08, 5.399, 14.098]]}, "structure_after_r2SCAN": {"cell_angstrom": [10.5, 10.5, 30.0], "elements": "Si Si Si O Si O Si O O O O Si Si Si Si O O Si O Si Si O O Si O Si O O Si O O Si O Si O Si Si O Si Si Si O O O O O O O O Si O O O O Si O O O O O O O O O O O O O O O O O O Hf Hf O O O O O O O O O Hf O O O O O O O O Hf O O O Hf O Hf O O Hf O Hf Hf Hf O O O Hf O O Hf Hf O O Hf O O Hf Hf O O O Hf Hf O O Hf Hf O Hf O O O O Hf Hf O O Hf O O O O O Zr O O Mo O Mo O O Mo O O O O Mo O Zr O Zr O O O O O O Zr", "tags": "1011110001110111010111011010011010000100011100000101010010010000010101112111121121112221222121112212112211222222221122221121211112112121121212211111111111111111111111111111", "positions_angstrom": [[1.229, 8.174, 12.022], [4.583, 10.281, 6.261], [4.454, 6.459, 10.497], [8.841, 10.139, 12.301], [9.336, 9.03, 13.349], [8.2, 3.937, 10.228], [7.96, 3.932, 8.647], [3.571, 0.845, 5.504], [2.392, 4.998, 7.766], [8.009, 5.038, 18.041], [5.704, 7.092, 9.704], [8.471, 6.339, 11.919], [2.43, 1.911, 6.02], [5.345, 1.507, 12.563], [4.326, 3.356, 10.357], [3.166, 0.54, 9.968], [4.439, 0.126, 7.864], [1.576, 2.834, 11.57], [9.932, 1.533, 7.52], [9.198, 3.606, 11.444], [8.183, 0.883, 11.548], [4.499, 7.019, 12.015], [4.771, 2.489, 9.042], [2.83, 0.202, 11.508], [4.739, 4.89, 10.311], [3.667, 1.329, 8.666], [2.995, 6.713, 9.902], [2.744, 3.464, 5.592], [8.448, 7.494, 6.818], [8.808, 7.549, 12.901], [4.094, 0.489, 12.475], [3.612, 7.319, 6.548], [0.286, 8.188, 10.655], [7.721, 10.218, 6.08], [0.664, 5.128, 5.9], [2.115, 6.365, 8.597], [6.062, 6.389, 8.287], [8.602, 2.317, 12.202], [2.249, 4.91, 6.141], [8.604, 1.15, 8.373], [9.87, 1.815, 5.916], [2.715, 3.235, 10.48], [1.63, 1.239, 11.87], [8.75, 6.658, 10.358], [9.361, 3.34, 5.578], [0.924, 1.578, 5.451], [7.606, 2.42, 8.188], [9.434, 7.773, 8.096], [8.337, 8.736, 5.778], [10.01, 7.269, 9.538], [4.711, 6.505, 7.427], [5.055, 2.824, 11.67], [7.852, 10.403, 7.692], [6.596, 0.766, 11.847], [9.651, 4.77, 6.322], [9.295, 4.494, 7.895], [0.616, 6.177, 9.132], [6.132, 10.405, 5.735], [3.072, 6.178, 5.492], [9.227, 4.959, 12.36], [4.128, 8.732, 5.962], [7.008, 7.414, 7.512], [8.808, 6.131, 5.988], [6.715, 4.896, 8.276], [2.352, 7.602, 7.558], [0.727, 6.365, 17.863], [8.712, 0.802, 5.336], [2.475, 9.145, 11.672], [2.51, 1.845, 7.648], [8.696, 0.859, 9.983], [6.873, 6.096, 12.082], [0.169, 3.255, 10.904], [8.199, 1.762, 24.17], [3.413, 6.999, 20.078], [8.638, 10.4, 19.973], [5.762, 5.504, 16.677], [1.642, 5.638, 20.339], [8.168, 3.513, 22.216], [8.876, 2.661, 18.256], [8.513, 10.291, 17.927], [0.514, 8.748, 24.243], [0.47, 8.888, 16.812], [3.507, 3.83, 18.412], [2.114, 6.466, 15.722], [4.323, 5.251, 22.7], [8.202, 8.755, 24.179], [8.166, 10.502, 22.224], [8.812, 7.462, 18.595], [5.443, 3.504, 22.403], [2.953, 1.755, 24.182], [8.172, 7.013, 22.214], [4.353, 1.569, 20.628], [0.198, 7.007, 22.414], [2.488, 3.748, 20.147], [0.252, 10.455, 19.375], [5.664, 10.681, 17.536], [2.954, 8.746, 24.17], [6.912, 7.004, 23.796], [3.357, 6.389, 18.148], [9.579, 5.259, 22.701], [3.211, 4.002, 15.731], [9.242, 5.391, 20.498], [6.907, 3.508, 23.796], [2.92, 6.984, 22.222], [0.123, 6.86, 19.656], [2.152, 10.304, 20.181], [9.579, 8.754, 22.713], [2.913, 10.508, 22.225], [2.914, 3.495, 22.216], [2.952, 5.242, 24.176], [9.579, 1.756, 22.708], [0.512, 1.757, 24.238], [0.509, 5.257, 24.234], [6.91, 10.506, 23.804], [5.218, 4.933, 18.572], [0.967, 3.758, 18.666], [0.191, 3.506, 22.417], [1.664, 10.502, 23.813], [5.763, 8.752, 24.228], [0.192, 10.504, 22.43], [7.329, 1.531, 17.425], [5.212, 0.106, 19.668], [5.758, 5.255, 24.225], [1.719, 1.842, 20.186], [8.199, 5.263, 24.167], [8.261, 3.624, 19.978], [1.978, 4.782, 17.158], [8.566, 1.528, 15.821], [1.751, 8.204, 19.561], [1.662, 6.998, 23.807], [2.084, 7.872, 17.097], [5.691, 6.752, 19.435], [4.322, 1.756, 22.706], [9.458, 8.567, 20.662], [5.76, 1.761, 24.229], [4.142, 5.178, 13.748], [5.911, 10.209, 14.832], [4.33, 8.75, 22.703], [0.232, 1.876, 18.727], [5.438, 10.505, 22.419], [9.383, 1.844, 20.561], [1.663, 3.502, 23.805], [5.444, 7.001, 22.405], [4.132, 8.89, 20.614], [0.041, 1.996, 14.03], [6.771, 8.35, 16.806], [8.644, 3.997, 15.566], [9.021, 8.67, 16.726], [3.356, 10.432, 18.733], [6.084, 3.0, 16.887], [5.466, 9.355, 16.214], [0.679, 4.197, 15.604], [10.077, 2.549, 15.524], [3.74, 8.81, 16.338], [7.007, 1.24, 19.506], [5.574, 6.312, 13.388], [6.552, 5.009, 14.412], [5.635, 7.628, 14.455], [6.418, 3.974, 19.806], [0.441, 8.946, 13.221], [7.675, 5.287, 16.331], [1.621, 6.715, 12.655], [7.493, 7.334, 20.078], [4.11, 5.12, 20.58], [5.1, 3.698, 15.217], [8.607, 6.702, 15.911], [8.868, 9.288, 14.858], [0.631, 1.706, 16.759], [1.817, 3.695, 12.907], [6.875, 9.206, 20.098], [5.452, 2.158, 14.047], [2.042, 5.276, 14.025]]}, "run_times": ["melt and quench of 2 cells with the learned potential PET-MAD, 64 runs (172 atoms): 2,144 to 6,633 s each on 4 vCPUs (AMD EPYC, Intel Xeon).", "r²SCAN relaxation, 127 runs (172 atoms): 118 to 975 s each on 16 vCPUs (AMD EPYC, Intel Xeon).", "HSE06 single point, 4 runs (172 atoms): 532 to 841 s each on 16 vCPUs (AMD EPYC)."]}